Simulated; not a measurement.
{"formula": "Nb4VIr5", "space_group": "P4/mmm", "property": "magnetic ground state among collinear orders", "method": {"name": "r²SCAN", "program": "dft", "known_error": "On metals of V to Ni other than oxides and halides in our tests, it told rightly whether a magnet has a net moment or is an antiferromagnet in 82 of 96, made strong magnets' net moments 14% too large on average, and gave moments to 13 of 22 that have no magnetic order. Its competing phases and elements may have used any of our builds. Put on one zero, their energies agreed within 0.13 meV per atom in nine of ten, but about one magnetic run in fifty ended in another state."}, "notes": ["The moments are spins alone, and a site's is that within a sphere whose radius is about 0.4 of its atom's shortest bond.", "The values with spin–orbit coupling rest on a further run, with no atom moved and the spins started along c. All the others leave it out.", "Plain r²SCAN's moments in the antiferromagnetic metals that we tested were about right where the measured ones are large, but 1 to 2 μB too high where those are about 2 μB or less. Plain r²SCAN also gives moments, small or large, to many metals that have no magnetic order."], "caution": "Some of these results are doubtful; see the notes after them.", "structure": {"cell": {"a": 2.846, "c": 19.028}, "sites": [["Nb", "2g", 0, 0, 0.1938], ["Nb", "2g", 0, 0, 0.3977], ["V", "1a", 0, 0, 0], ["Ir", "1d", 0.5, 0.5, 0.5], ["Ir", "2h", 0.5, 0.5, 0.0873], ["Ir", "2h", 0.5, 0.5, 0.2958]], "relaxed_in": "r²SCAN", "starting_structure": "a calculated one from the Alexandria database"}, "values": {"magnetic_order": "antiferromagnetic", "kind_of_order_is_decided_in_this_method": false, "net_moment_μB_per_formula_unit": 0.0, "site_moments_μB": {"V": [0.81, -0.81]}, "with_spin_orbit": {"sizes_of_spin_moments_μB": {"V": 0.79}}, "without_it_on_the_same_k_points": {"sizes_of_spin_moments_μB": {"V": 0.81}}, "list_of_orders": [{"order": "parallel spins", "energy_meV_per_magnetic_atom": 0}, {"order": "spins opposed in none of the V–V pairs at 2.85 Å, none at 4.03 Å and all at 19.00 Å", "energy_meV_per_magnetic_atom": 2.3}, {"order": "the ground state's order (spins opposed in 1/4 of the V–V pairs at 2.85 Å, half at 4.03 Å and none at 19.00 Å)", "energy_meV_per_magnetic_atom": 6.5}, {"order": "spins opposed in 1/4 of the V–V pairs at 2.85 Å, half at 4.03 Å and all at 19.00 Å", "energy_meV_per_magnetic_atom": 15.1}]}, "ground_state": {"method": "r²SCAN", "program": "dft", "energy_above_hull_meV_per_atom": 8}, "notes_on_the_results": {"notes": ["By their coarse meshes of k-points, the list's energies can be several meV off.", "The magnetic order is undecided, since the lowest states are too close to rank with confidence. One of them has a net moment of 0.9 μB per formula unit, and the values are for another. Spins are opposed in 1/4 of the V–V pairs at 2.85 Å and in half at 4.03 Å. The spins form (100) layers 2.8 Å apart, two up and two down.", "This is the lowest state found from ten collinear starts. The list's distances and energies, per V, are from rougher runs with fewer k-points, on the structure relaxed from parallel spins. With the two compared states relaxed and with the full k-points, this state lies 3.7 meV per V below parallel spins. The list leaves out further states, from +37 up.", "In its magnetic order, a distortion shifts atoms by up to 0.05 Å, which is averaged out in the structure that is given."]}}